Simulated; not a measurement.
{"formula": "MgSi2", "space_group": "R-3m", "property": "orbital make-up of the electronic states", "method": {"name": "r²SCAN, with Löwdin's projections of the states", "program": "our DFT code", "known_error": "In our tests on 61 crystals, our DFT code and VASP agreed within 0.05 eV on a centre and 1 point on a share nine times in ten, but another choice of orbitals often changes a share by 10 to 60% of itself, and typically moves a centre by 0.1 eV, or by 0.3 for an early metal's d and 0.7 for a metal's p."}, "notes": ["Our DFT code projects the states on free atoms' orbitals, made orthogonal by Löwdin's method, and our own script averages over energy, so counts and shares are approximate.", "A shell's centre is the mean energy of the middle 80% of its filled states, over all its element's atoms, and its marks are the means around their 10% and 90% points. Its count includes its share of the bonds, so a formally empty shell has one too.", "Energies are from the Fermi level, and states are counted down to −17 eV. A shell may have gaps between its marks, so its centre is a mean and needn't be a level. Weight in a distant band can pull a mark far out, and the centre too.", "Densities of states are of both spins, and are converged to about 5%, except beside narrow peaks and in dips. Those at the Fermi level are averaged over about 0.1 eV, so beside a steep edge they take in its tail."], "caution": "Some of these results are doubtful; see the notes after them.", "structure": {"cell": {"a": 3.733, "c": 14.282}, "sites": [["Mg", "3a", 0, 0, 0], ["Si", "6c", 0, 0, 0.2018]], "relaxed_in": "r²SCAN", "starting_structure": "a calculated one from the Alexandria database"}, "values": {"filled_shells": {"Si 3p": {"electrons_per_atom": 3.2, "centre_eV": -4.04, "lower_mark_eV": -8.6, "upper_mark_eV": -1.5}}, "states_at_the_fermi_level_per_eV_per_atom": 0.24, "mean_states_per_eV_per_atom_in_ranges_from_the_fermi_level": {"−1.5 to 0 eV": 0.2, "−0.3 to 0 eV": 0.24, "0 to 0.3 eV": 0.25, "0 to 1.5 eV": 0.32}, "shares_at_the_fermi_level_percent": {"Si 3p": 48, "the rest": 52}, "states_at_the_fermi_level_per_eV_per_atom_of_its_element": {"Si 3p": 0.18}}, "ground_state": {"method": "r²SCAN", "program": "our DFT code", "energy_above_hull_meV_per_atom": 133, "magnetic_order": "none"}, "notes_on_the_results": {"notes": ["Within 1.5 eV of the Fermi level the density of states, per eV and atom and averaged over about 0.1 eV, is highest (0.47) at the upper end of that range. Within 1.5 eV of the Fermi level it is lowest (0.12) at −0.60 eV.", "The rest of the states lies in shells that aren't named, such as most elements' outer s, or in no orbital, as between the atoms. At the Fermi level it is so large that the named shells are a poor description. Most metals' empty p shells aren't projected on, so their neighbours' counts and shares take in part of that weight.", "The remaining notes are on the crystal's structure and ground state.", "Learned potentials relaxed some other structures of this formula and put them higher, and DFT didn't calculate them, so one may still be lower."]}, "run_times": {"this_property": ["Our DFT code, r²SCAN single point with density of states (3 atoms, 11×11×11 k-mesh, 21×21×21 k-mesh for the density of states): 13 s on 4 vCPUs (AMD EPYC)."]}}